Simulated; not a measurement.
{"formula": "Ti2FeNiIr2Ga2", "space_group": "P-4m2", "property": "magnetic ground state among collinear orders", "method": {"name": "r²SCAN", "program": "dft", "known_error": "On metals of V to Ni other than oxides and halides in our tests, it told rightly whether a magnet has a net moment or is an antiferromagnet in 82 of 96, made strong magnets' net moments 14% too large on average, and gave moments to 13 of 22 that have no magnetic order. Its competing phases and elements may have used any of our builds. Put on one zero, their energies agreed within 0.13 meV per atom in nine of ten, but about one magnetic run in fifty ended in another state."}, "notes": ["The moments are spins alone, and a site's is that within a sphere whose radius is about 0.4 of its atom's shortest bond.", "The values with spin–orbit coupling rest on a further run, with no atom moved and the spins started along c. All the others leave it out.", "r²SCAN puts the magnetic metals Cr, Fe and Co too low in energy beside many of their compounds, so one that has been made can seem unstable, most of all where that element is among its competing phases.", "Plain r²SCAN's moments in the antiferromagnetic metals that we tested were about right where the measured ones are large, but 1 to 2 μB too high where those are about 2 μB or less. Plain r²SCAN also gives moments, small or large, to many metals that have no magnetic order."], "caution": "Some of these results are doubtful; see the notes after them.", "values": {"magnetic_order": "antiferromagnetic", "kind_of_order_is_decided_in_this_method": true, "net_moment_μB_per_formula_unit": 0.0, "site_moments_μB": {"Fe": [1.93, -1.93]}, "with_spin_orbit": {"sizes_of_spin_moments_μB": {"Fe": 1.92, "Ni": 0.0}, "net_spin_moment_μB_per_formula_unit": 0.0}, "without_it_on_the_same_k_points": {"sizes_of_spin_moments_μB": {"Fe": 1.9, "Ni": 0.24}, "net_spin_moment_μB_per_formula_unit": 0.33}, "list_of_orders": [{"order": "the ground state's order (spins opposed in all of the Fe–Fe pairs at 4.28 Å and all at 5.91 Å)", "energy_meV_per_magnetic_atom": -55}, {"order": "spins opposed in all of the Fe–Fe pairs at 4.28 Å and none at 5.91 Å", "energy_meV_per_magnetic_atom": -49}, {"order": "parallel spins on Fe with Ni opposed", "energy_meV_per_magnetic_atom": 0}, {"order": "spins opposed in none of the Fe–Fe pairs at 4.28 Å and all at 5.91 Å (1.4 μB on Fe)", "energy_meV_per_magnetic_atom": 6.6}]}, "structure": {"cell": {"a": 4.278, "c": 5.915}, "sites": [["Ti", "2g", 0, 0.5, 0.2466], ["Fe", "1a", 0, 0, 0], ["Ni", "1c", 0.5, 0.5, 0.5], ["Ir", "1b", 0.5, 0.5, 0], ["Ir", "1d", 0, 0, 0.5], ["Ga", "2g", 0, 0.5, 0.7501]], "relaxed_in": "r²SCAN", "starting_structure": "a calculated one from the Open Quantum Materials Database"}, "ground_state": {"method": "r²SCAN", "program": "dft", "energy_above_hull_meV_per_atom": 31}, "notes_on_the_results": {"notes": ["By their coarse meshes of k-points, the list's energies can be several meV off.", "Spins are opposed in all of the Fe–Fe pairs at 4.28 Å and in all at 5.91 Å. The spins form alternating (111) layers, 2.7 Å apart.", "This is the lowest state found from 18 collinear starts. The list's distances and energies, per Fe, are from rougher runs with fewer k-points, on one structure close to the final one. With the two compared states relaxed and with the full k-points, this state lies 31 meV per Fe below the state whose large Fe spins are parallel. The list leaves out further states, from +69 up."]}}